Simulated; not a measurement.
{"film": "amorphous Ga–Zn oxide (Ga:Zn = 2:1)", "defect": "one added F", "series": "Added F atoms in amorphous Ga–Zn oxide (Ga:Zn = 2:1), from site to site", "method": "Plane-wave PAW DFT in our DFT code, at the one k-point (¼, ¼, ¼) and at the film's own fixed lattice. r²SCAN found the structures, with the middle of a smooth cutoff at 330 eV in the searches and then at 540 eV. HSE06, DD-PBE0 and HISS are single points at those structures, at 510 eV. DD-PBE0 has 1/ε∞ = 0.313 of exact exchange, by the film's calculated ε∞, and HISS is a double range-separated hybrid. An even number of electrons was relaxed without spin, and then tested for a lower magnetic state in r²SCAN, but not in the hybrids. \"HSE06, relaxed\" is no single point, but has each structure converged again in HSE06. At each charge DFT relaxed starting structures about the site. Where a first round of those gave a form of the wanted sort, with an even number of electrons, a learned potential proposed more. The lowest form of that sort was taken, which needn't be the lowest in the cell. Where hops were searched, it then settled, step by step, into any lower minimum that it reaches with its charge kept, either over less than 0.2 eV or, if that minimum is no hop away, by a way no higher than its lowest hop. The film wasn't annealed about it. Only the ion F⁻ was searched, between the film's atoms or in the place of an O that it pushes out. The first starts lay within about 3.5 Å of the chosen O, and were followed wherever they relaxed to. A formation energy has the Fermi level at the same method's conduction edge, counts F from ½F₂ at rest, and has Kumagai and Oba's correction for a charge's images. The edges are from a 2×2×2 mesh through Γ. Electrons that spread over more than a quarter of the atoms are the band's, and give no value. Atoms' charges and spins, lengths and harmonic wavenumbers are r²SCAN's, the last with all but the defect's own atoms held. A free energy adds the ideal gases, those atoms' modes and an O₂'s spin states, less the chosen O's three modes for each O of the film that those atoms include or replace, and no other change in the film's vibrations or edges. To see whether the glass itself had relaxed, each of r²SCAN's forms was undone and relaxed, which can miss a gain. A form one hop away wasn't, and may include one. It's the end of a hop that was recorded, and others may end lower. In, Ga and Zn count as bonded to O, F or N within 2.65, 2.35 and 2.5 Å, and to Cl within 0.35 more. Two anions are bonded within 2.1 Å, or 2.3 with Cl. A metal's count of O leaves out an added O₂. Its bond to O is broken or made if it passes that length by 0.15 Å on both sides. Coordinates are in Å from the middle of the defect's anions, or from the O that has most of a lone hole, as are a form's distances to the chosen site and to other forms. The film's change leaves out any atom that is added or taken out, with its bonds.", "film's_making": "The film is modelled by 8 cubic, periodic and stoichiometric cells of 168 atoms, with no surface and no hydrogen of their own. A learned potential cooled each from a melt, at 10 K/ps from 1,900 to 700 K, at no pressure. r²SCAN relaxed the cells to zero pressure, though a cube keeps a shear stress of about 1 GPa, and aged them: it put a vacancy (neutral, and +2) or a proton at each O, or a hydride beside each metal atom, relaxed, undid that and relaxed again, and kept any form that was over 0.04 eV lower with no O–O or metal–metal bond. A wider search can still find lower ones. A sputtered or ALD film isn't made so, and its structure may differ.", "known_errors": "At 30 sites of ten such defects in three compositions, r²SCAN's search was repeated with up to twice the starts and other random shakes. Of their 55 forms, 51 kept their energy within 0.05 eV. The other four differed by 0.3 to 0.5 eV (20 to 35% of r²SCAN's mean gap), two each way, so a search can miss a lower form. In cells four times as large, relaxed again in r²SCAN at the lower cutoff and with no new search, 55 formation energies moved by 0.13 eV, and 39 levels by 0.12 (root mean squares; both about 9% of that gap). Those of charged added O, of two holes and of two trapped electrons moved by up to 0.5. At the same structures, 16 r²SCAN levels differed in VASP by 0.04 eV, and 47 formation energies by 0.08 (root mean squares; 3 and 6% of that gap).", "lab_check": "No energy or level of this defect in an amorphous film was compared with a measurement, so those and their trends with composition are unchecked. In crystals, the enthalpies of making ZnF₂ and GaF₃ from their metals' oxides and F₂, with O₂ given off, were compared with measured ones, at 298 K and with r²SCAN's harmonic modes. HSE06's were 2.5% off (0.05 eV for each F; a root mean square), within our bar of 0.2 eV, r²SCAN's and DD-PBE0's 3%, and HISS's 6%. HSE06's gap of amorphous InGaZnO₄ is 21% under measured ones, and DD-PBE0's and HISS's are 8 to 9% over.", "cell": {"atoms": "Ga48 Zn24 O96", "side_Å": 12.94, "film's_density_g/cm³": 5.08}, "site": "cell 8, site 148, an O that was chosen at random, apart from its cell's others", "cell's_gap_eV": {"r²SCAN": 2.05, "HSE06": 3.3, "DD-PBE0": 4.65, "HISS": 4.25, "HSE06, relaxed": 3.33}, "calculated_static_permittivity_in_the_correction": 10.4, "charges": [{"charge": "−1", "starting_structures": "45", "it_is": "a fluoride ion", "its_anions": [{"atom": "F", "its_metals_(and_how_many_O_each_has)": "Ga at 1.92 Å (4 O), Zn at 2.09 Å (4 O)", "Bader_charge_e": -0.79}], "from_the_chosen_site_Å": 4.84, "film's_change": {"furthest_move": "Zn by 0.78 Å", "move_over_0.5_Å": "1 Zn", "bonds_broken": "1 Zn–O", "bonds_made": "2 Zn–O"}, "atoms_within_3.5_Å_xyz": "F 0.00 0.00 0.00; Ga -0.11 -0.17 -1.91; Zn -1.74 -0.92 0.71; O -1.71 -1.36 -1.28; O 0.45 1.60 -2.21; O 1.36 -1.22 -2.26; O -2.73 0.75 0.93; O 1.81 -0.51 2.36; O 3.08 0.42 -0.16; O 1.59 2.38 1.47; O -1.13 -2.10 2.17; Ga 1.23 1.15 2.85; Ga -1.90 1.96 2.02; O -0.63 1.20 3.15; O -2.58 1.40 -1.82; O 0.13 -3.46 -0.29; Ga 3.17 -0.82 1.20", "its_own_atoms'_wavenumbers_cm⁻¹": [384, 314, 157], "formation_energy_eV": {"r²SCAN": -3.68, "HSE06": -3.74, "DD-PBE0": -4.36, "HISS": -4.29, "HSE06, relaxed": -3.76}, "of_which_the_images'_correction_in_r²SCAN_eV": 0.13, "to_add_for_a_free_energy_eV": {"against": "1 bar of F₂", "100 °C": 0.32, "250 °C": 0.44}}], "notes": ["At charge −1, this is the form into which it settled while its hops were searched, 0.07 eV under the first search's lowest in r²SCAN."], "note_on_the_runs": "A run of rough relaxations has up to four, with the time of all and the steps of the longest.", "run_times": ["rough r²SCAN relaxations of a search, in our DFT code, 15 runs (168 to 169 atoms): 75 to 1,026 s each on 4 vCPUs (AMD EPYC, Intel Xeon).", "relaxations with a learned potential, and not DFT (169 atoms): 4 s on one shared H100.", "r²SCAN relaxation and single point, in our DFT code, 4 runs (168 to 169 atoms): 240 to 266 s each on 8 vCPUs (AMD EPYC, Intel Xeon).", "single points in HSE06, DD-PBE0, HISS, with the search for lower states, in our DFT code, 3 runs (168 to 169 atoms): 38 to 65 s each on one H100.", "HSE06 relaxation and single point, in our DFT code, 3 runs (168 to 169 atoms): 20 to 23 s each on one H100.", "r²SCAN force constants by finite differences, in our DFT code, 3 runs (168 to 169 atoms): 274 to 404 s each on 8 vCPUs (Intel Xeon).", "the molecule F₂ in each method, with its modes, in our DFT code (2 atoms): 292 s on 8 vCPUs (AMD EPYC).", "single points in r²SCAN, HSE06, DD-PBE0, HISS, with the search for lower states, in our DFT code (168 atoms): 124 s on one H100.", "single points in HSE06, with the search for lower states, in our DFT code (168 atoms): 38 s on one H100."]}